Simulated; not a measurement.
{"formula": "Tl2Ag2HfSe4", "space_group": "C2/m", "property": "refractive index and optical absorption", "method": {"name": "r²SCAN+rVV10 by independent particles, moved to HSE06's gap, without excitons, local fields, phonons or spin–orbit coupling", "program": "dft", "known_error": "In our tests on 54 crystals with direct gaps over 1.2 eV, it missed the refractive index measured below the gap by 3% on average, while Abbe numbers were about a quarter too high, and absorption near the edge was often only half the measured."}, "notes": ["If p, d or f levels of Tl form a band edge, spin–orbit coupling mixes them, which can brighten a weak or forbidden transition, though not one that parity forbids, and can shrink the spread between polarisations.", "The onsets share the error of HSE06's gap. In our tests on nine compounds of Cu with an early transition metal, HSE06 was usually too wide, by 0.3 eV on average, and in two such oxides of Ag it was within 0.25.", "The remaining notes are on the crystal's structure and ground state.", "r²SCAN+rVV10 puts Cu's and Ag's filled d levels too high, so such a compound's gap is typically 0.6 to 1.1 eV too narrow, and can close."], "caution": "Some of these results are doubtful; see the notes after them.", "values": {"refractive_index_at_long_wavelengths": 3.2, "electronic_permittivity": 10.3, "refractive_index_at_589_nm": 3.89, "refractive_index_at_589_nm_by_polarisation": {"along b": 3.59, "nearly perpendicular to the ab plane": 3.66, "at 3° from a": 4.38}, "birefringence_at_long_wavelengths": 0.244, "birefringence_at_589_nm": 0.789, "abbe_number": null, "onset_of_direct_absorption_at_1_per_μm_eV": 1.27, "onset_above_band_gap_eV": 0.23, "onset_of_direct_absorption_at_10_per_μm_eV": 2.2, "direct_absorption_at_589_nm_per_μm": 5.7, "efficiency_of_an_ideal_solar_cell_0.5_μm_thick_by_direct_absorption_percent": 24.3}, "structure": {"cell": {"a": 15.332, "b": 3.984, "c": 7.837, "beta": 111.56}, "sites": [["Tl", "4i", 0.1404, 0, 0.5806], ["Ag", "4i", 0.319, 0, 0.0352], ["Hf", "2a", 0, 0, 0], ["Se", "4i", 0.1876, 0, 0.2025], ["Se", "4i", 0.4963, 0, 0.2341]], "relaxed_in": "r²SCAN+rVV10", "starting_structure": "a calculated one from the Alexandria database"}, "ground_state": {"method": "r²SCAN+rVV10", "program": "dft", "energy_above_hull_meV_per_atom": 22, "magnetic_order": "none"}, "notes_on_the_results": {"notes": ["Every transition is moved up by 0.41 eV, which makes the least direct gap 1.22 eV, as in HSE06. The band gap in HSE06 is 1.04 eV, and without phonons nothing is absorbed between the two.", "The transition across r²SCAN+rVV10's least direct gap, at Γ, is weak: its Kane energy 2|p|²/m is 0.26 eV, as a mean over polarisations. The first transition at that point whose mean Kane energy is 1 eV or more lies 1.58 eV higher.", "Some polarisation reaches 1 per μm at 1.23 eV, and at 1.95 eV all of them do, a spread of 0.72 eV. The first polarisation lies along b and the last nearly perpendicular to the ab plane, 90° apart.", "Up to 8 eV, the mean ε₂, smoothed by 0.1 eV, has a peak of 14 at 3.0 eV.", "Light of 589 nm lies above the direct gap, so the index there is the real part of a complex one, which we haven't tested and which can change fast with the wavelength. The mean index rises by 0.5113 from 656 to 486 nm, for an Abbe number of 5.7, which doesn't count, since the crystal absorbs at or near those wavelengths.", "Sunlight (AM1.5G) offers 46.1 mA/cm² above the band gap of 1.04 eV, of which a film 500 nm thick on a mirror, with no reflection at its front, absorbs 35.5 by direct transitions. With only the radiative loss of a perfect absorber with that gap, a film's efficiency would be 24.3%.", "Spin–orbit coupling, which is left out, narrows the least direct gap by 0.07 eV, and may move the onsets by as much."]}, "run_times": {"this_property": ["HSE06 single point with band energies (9 atoms, 80 k-points, bands at 3 k-points): 46 s on 16 vCPUs (Intel Xeon).", "HSE06 single point (9 atoms, 80 k-points): 30 s on 16 vCPUs (Intel Xeon).", "r²SCAN+rVV10 single point with independent-particle optics (9 atoms, 160 k-points, 80-point k-mesh for the optics, 124 bands, k·p interpolation between the k-points): 2.6 min on 4 vCPUs (Intel Xeon).", "r²SCAN+rVV10 single point with independent-particle optics (9 atoms, 160 k-points, 1 k-point for the optics, 19 empty bands): 76 s on 4 vCPUs (Intel Xeon).", "Together these used 36 vCPU-minutes."]}}